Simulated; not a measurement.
{"formula": "Mn3SbTe3", "space_group": "P6_3/m", "property": "band gap", "method": {"name": "HSE06, without phonons or spin–orbit coupling", "program": "dft", "known_error": "In our tests HSE06 left no gap in two magnets that are measured to have one of about 1 eV or more."}, "notes": ["The calculation keeps the crystal's symmetry, so it could miss a gap that needs orbitals or charges to order, or atoms to pair.", "The remaining notes are on the crystal's structure and ground state.", "r²SCAN+rVV10 can give a metal moments that are too large, or that the real one lacks, and can choose the wrong order.", "r²SCAN's large moments on Mn made several metals' volumes over 5% too large in our tests."], "caution": "The crystal's structure or ground state is in some doubt; see the notes after the results.", "structure": {"cell": {"a": 10.388, "c": 4.027}, "sites": [["Mn", "6h", 0.4829, 0.1198, 0.25], ["Sb", "2c", "1/3", "2/3", 0.25], ["Te", "6h", 0.3512, 0.2946, 0.25]], "relaxed_in": "r²SCAN+rVV10", "starting_structure": "a calculated one, made by putting other elements into a structure from the Materials Project or the Crystallography Open Database and relaxing it with the learned potential PET-OMat"}, "values": {"band_gap_eV": 0.0}, "ground_state": {"method": "r²SCAN+rVV10", "program": "dft", "energy_above_hull_meV_per_atom": 127, "band_gap_eV": 0.0, "band_gap_with_spin_orbit_eV": 0.0, "magnetic_order": "antiferromagnetic"}, "notes_on_the_results": {"notes": ["The remaining notes are on the crystal's structure and ground state.", "Against the structure on which the magnetic orders were first compared, the lowest one's relaxation strains the crystal by up to 1.7% and shifts atoms by up to 0.12 Å."]}, "run_times": {"this_property": ["HSE06 single point with band energies, 2 runs (14 atoms, 63 k-points, bands at 7 k-points, spin-polarised): 6.5 to 7.3 min each on 32 vCPUs (AMD EPYC).", "PBEsol+U single point, 2 runs (14 atoms, 16 k-points, spin-polarised): 17 to 19 s each on 4 vCPUs (AMD EPYC).", "PBEsol+U search for the lowest filling of the orbitals (14 atoms, 16 k-points, spin-polarised, light settings): 20 s on 4 vCPUs (AMD EPYC).", "Together these used 7.4 vCPU-hours."]}}